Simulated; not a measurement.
{"formula": "TaCr3Ga2C2", "space_group": "P3m1", "property": "magnetic ordering temperature, exchange couplings and magnons", "method": {"name": "r²SCAN linear response, with a classical Monte Carlo", "program": "The DFT code and UppASD 6.0.2"}, "notes": ["The spins are turned slightly, with all the electrons free to relax, and the energy is mapped on E = −Σ J e·e over pairs of unit vectors, so a positive J favours parallel spins.", "The Curie–Weiss temperature is much rougher than an ordering temperature, and can have the wrong sign where couplings compete.", "A coupling's neighbours are the number of such pairs that an atom of its first site has, on average.", "An element's sites are numbered as they come in the structure.", "The values leave out spin–orbit coupling.", "The remaining notes are on the crystal's structure and ground state.", "r²SCAN puts the magnetic metals Cr, Fe and Co too low in energy beside many of their compounds, so one that has been made can seem unstable, most of all where that element is among its competing phases.", "r²SCAN can give a metal moments that are too large, or that the real one lacks, and can choose the wrong order."], "caution": "Some of these results are doubtful; see the notes after them.", "values": {"curie_temperature_K": 386, "mean_field_temperature_K": 895, "curie_weiss_temperature_K": -207, "model_keeps_the_order": true, "magnon_bandwidth_meV": 473, "mean_spins_with_what_they_induce_μB": {"Cr1": 2.27, "Cr2": 1.99, "Cr3": 1.75}, "chief_couplings": [{"pair": "Cr1–Cr2", "distance_Å": 2.68, "neighbours": 3, "spins": "opposed", "J_meV": -31.2}, {"pair": "Cr1–Cr2", "distance_Å": 4.03, "neighbours": 3, "spins": "opposed", "J_meV": -28.2}, {"pair": "Cr1–Cr1", "distance_Å": 3.01, "neighbours": 6, "spins": "parallel", "J_meV": 15.3}, {"pair": "Cr1–Cr1", "distance_Å": 6.02, "neighbours": 6, "spins": "parallel", "J_meV": -18.9}, {"pair": "Cr2–Cr2", "distance_Å": 3.01, "neighbours": 6, "spins": "parallel", "J_meV": 12.9}, {"pair": "Cr3–Cr3", "distance_Å": 3.01, "neighbours": 6, "spins": "parallel", "J_meV": 17.5}, {"pair": "Cr2–Cr3", "distance_Å": 4.15, "neighbours": 1, "spins": "parallel", "J_meV": 139.7}, {"pair": "Cr2–Cr3", "distance_Å": 5.13, "neighbours": 6, "spins": "parallel", "J_meV": -11.4}, {"pair": "Cr1–Cr3", "distance_Å": 10.06, "neighbours": 6, "spins": "opposed", "J_meV": -0.7}]}, "structure": {"cell": {"a": 3.008, "c": 12.812}, "sites": [["Ta", "1a", 0, 0, 0], ["Cr", "1a", 0, 0, 0.3374], ["Cr", "1b", "1/3", "2/3", 0.4966], ["Cr", "1b", "1/3", "2/3", 0.8205], ["Ga", "1a", 0, 0, 0.6588], ["Ga", "1b", "1/3", "2/3", 0.1735], ["C", "1c", "2/3", "1/3", 0.4169], ["C", "1c", "2/3", "1/3", 0.8955]], "relaxed_in": "r²SCAN", "starting_structure": "a calculated one from the Open Quantum Materials Database"}, "ground_state": {"method": "r²SCAN", "program": "dft", "energy_above_hull_meV_per_atom": 49, "magnetic_order": "ferrimagnetic", "kind_of_order_is_decided_in_this_method": false}, "notes_on_the_results": {"notes": ["In this calculation it is a metal. The moment on Ta (0.13 μB) counts as induced, and not as a spin. Induced moments are by Hirshfeld's partitioning.", "All of one atom's couplings add up to: Cr1 +225, Cr2 +274, Cr3 +153 meV. In such a sum each counts as positive where it favours this order. The model fades them out between 12 and 24 Å, and each sum is of the faded ones, though the chief couplings are given whole. In the model, parallel spins lie 124 meV per spin above this order, with the structure held.", "In the model this order is stable against every small turn, so no spiral, canting or other order lies lower.", "Couplings that oppose this order cancel 47% of those that favour it. The Monte Carlo's figure is sensitive to errors in that share. In a ferrimagnet the Curie–Weiss temperature describes only the susceptibility far above the transition, and says little about the transition itself.", "The magnons are from linear spin-wave theory without anisotropy, and the stiffness D of ħω = Dq² is 671 meV Å², the geometric mean of three principal values that run from 490 to 1300. That is an exchange stiffness A of 3.9 pJ/m. But the long waves depend too much on distant couplings for that to be given as a value. The higher magnons would be broadened by the electrons' spin flips.", "The response is on a k-mesh of 972 points, with a smearing of 0.1 eV.", "A metal's distant couplings converge slowly. In our test on 142 metals of up to 16 atoms, by the force theorem, a k-mesh 1.5 times as fine, with the couplings faded out by 36 Å, changed the mean-field temperature by a median 1%. It changed those stiffnesses and magnon speeds that we would give as values by a median 3%, and one in ten by over 14%, and it reversed the order's stability against small turns in 9 of the metals.", "The remaining notes are on the crystal's structure and ground state.", "The magnetic order is undecided, since the lowest states are too close to rank with confidence."]}, "run_times": {"this_property": ["r²SCAN single point (8 atoms, 225 k-points, spin-polarised, light settings): 7 s on 4 vCPUs (AMD EPYC).", "r²SCAN single point with exchange couplings (8 atoms, 972 k-points, spin-polarised): 6.5 min on 8 vCPUs (Intel Xeon).", "UppASD, classical Heisenberg Monte Carlo temperature scan with the model's ground state and spin waves (3 spins and 2,584 couplings per cell, supercells of some thousands of spins): 6.5 min on 4 vCPUs (AMD EPYC).", "Together these used 78 vCPU-minutes."]}}